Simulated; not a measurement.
{"formula": "LiBaP", "space_group": "P-6m2", "property": "Bader charges", "method": {"name": "r²SCAN+rVV10, with Bader's analysis of the density", "program": "our DFT code", "known_error": "In our tests on over 100 crystals, our DFT code's and VASP's mean charges of an element differed by 0.01 e in the median, and by about 0.3 e at most, in perchlorates, where our DFT code's match a calculation with all the electrons."}, "notes": ["A Bader charge is not an oxidation state: in a salt it's usually smaller, and in an alloy it also counts how the atoms share the space.", "Our own script averages the atoms' charges, and gives any maximum of the density on a bond between two like atoms of a non-metal or metalloid to those atoms.", "The remaining notes are on the crystal's structure and ground state.", "A real form can lie above another if it is made at high pressure or temperature. DFT can also misrank two forms, as r²SCAN puts rutile above anatase, and hcp Co above bcc."], "caution": "The crystal's structure or ground state is in some doubt; see the notes after the results.", "structure": {"cell": {"a": 4.399, "c": 4.492}, "sites": [["Li", "1a", 0, 0, 0], ["Ba", "1d", "1/3", "2/3", 0.5], ["P", "1e", "2/3", "1/3", 0]], "relaxed_in": "r²SCAN+rVV10", "starting_structure": "a calculated one from the Materials Project"}, "values": {"mean_charges_e": {"Li": 0.85, "Ba": 1.26, "P": -2.11}, "mean_basin_volumes_Å3": {"Li": 3.9, "Ba": 29.6, "P": 41.8}}, "ground_state": {"method": "r²SCAN+rVV10", "program": "our DFT code", "energy_above_hull_meV_per_atom": 38, "magnetic_order": "none"}, "notes_on_the_results": {"notes": ["The remaining notes are on the crystal's structure and ground state.", "The crystal lies 38 meV per atom above another structure of this formula, one from the Materials Project in space group P6_3/mmc.", "At its size, the gap in r²SCAN+rVV10 is typically 20 to 40% too narrow, by our tests, and can be under half the real one."]}, "run_times": {"this_property": ["Our DFT code, r²SCAN+rVV10 single point with Bader charges (3 atoms, 9×9×9 k-mesh): 7 s on 4 vCPUs (AMD EPYC)."]}}